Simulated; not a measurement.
{"formula": "Ta3Ge", "space_group": "I-4", "property": "lattice thermal conductivity", "of": {"temperature_K": 600}, "method": {"name": "the phonons' Boltzmann equation with three-phonon, four-phonon and isotope scattering but none by electrons, and wave-like tunnelling between branches, on forces from r²SCAN", "program": "The DFT code, phono3py 4.13 and FourPhonon 1.3, with our own scripts for the force constants", "known_error": "In our test on six metals, against the lattice's part in published calculations that have the electrons' scattering, three came within 15% and three were about 2 to 4 times too high, and four carbides and nitrides that we checked for their high values were 4 to 9 times too high."}, "notes": ["The conductivity is a mean over directions, for the perfect lattice as it is at 0 K, whether or not that survives to this temperature.", "The force constants were fitted to the forces in 86 randomly displaced supercells, without the long-range forces of Born charges, which need a gap.", "In r²SCAN the crystal has no gap, or one of under 0.1 eV. Heat that electrons carry, which is most of a good metal's, is left out, and so is their scattering of phonons. In our test, InAs, InSb and black phosphorus, whose calculated gaps are under 0.1 eV, came within 13% of their measured conductivities. Cu, TiC and θ-TaN came within 15% of the lattice's part in published calculations that have that scattering, but W was 4 times as high. Al was about 2 to 3.5 times as high as published even without it. TiN, HfN, TaC and NbC, which were checked for their high values, were 4 to 9 times as high as published lattice parts.", "The strongest bonds set the cubic forces' share, which says little of a loosely held atom.", "The carriers' medians are weighted by the heat that each mode carries, and that of the free path needn't be the product of the other two. These medians follow whichever modes still carry the heat, so more scattering can raise them.", "Branches are counted from the lowest at each wavevector.", "The phonons' mesh has 450 wavevectors, and a listed mode's share of the heat is that of all its equivalent wavevectors together. The modes nearest Γ also stand for the longer waves that the mesh misses, so their shares, and those of the lowest frequencies, depend on the mesh.", "Tunnelling between branches is in the conductivity, and is left out of the shares of the heat and of the medians.", "The grains' walls are taken to scatter every phonon. The values by axis within one grain have the bulk crystal's tunnelling.", "An element's sites are numbered in the order in which the structure lists them.", "The heat capacity and the diffusivity too are the vibrations' alone.", "The supercells' electrons are smeared by 0.2 eV, which weakens any anomaly that comes from the Fermi surface.", "Wavevectors q are in the reciprocal axes of the conventional cell.", "The values leave out spin–orbit coupling.", "The remaining notes are on the crystal's structure and ground state.", "A real form can lie above another if it is made at high pressure or temperature. DFT can also misrank two forms, as r²SCAN puts rutile above anatase, and hcp Co above bcc."], "caution": "Some of these results are doubtful; see the notes after them.", "structure": {"cell": {"a": 10.354, "c": 5.157}, "sites": [["Ta", "8g", 0.0152, 0.1441, 0.2404], ["Ta", "8g", 0.084, 0.5986, 0.0205], ["Ta", "8g", 0.1893, 0.7151, 0.4903], ["Ge", "8g", 0.0271, 0.2093, 0.7366]], "relaxed_in": "r²SCAN", "starting_structure": "a calculated one from the Materials Project"}, "values": {"conductivity_W_per_m_K": 2.8, "conductivity_by_axis_W_per_m_K": {"a": 2.3, "b": 2.3, "c": 3.8}, "isotopically_pure_conductivity_W_per_m_K": 2.8, "conductivity_in_100_nm_grains_W_per_m_K": 2.0, "conductivity_by_axis_within_one_100_nm_grain_W_per_m_K": {"a": 1.6, "b": 1.6, "c": 2.8}, "frequency_below_which_heat_is_carried_in_100_nm_grains_cm-1": {"50%": 52, "90%": 105}, "percent_of_heat_by_the_lowest_three_branches_in_100_nm_grains": 66, "lattice_thermal_diffusivity_mm2_per_s": 1.2, "isochoric_heat_capacity_MJ_per_m3_K": 2.37, "heat_carriers": {"median_free_path_nm": 29, "median_speed_km_per_s": 2.2, "median_lifetime_ps": 11, "percent_of_heat_capacity_that_carries_half_the_heat": 0.64}, "frequency_below_which_heat_is_carried_cm-1": {"50%": 43, "90%": 94}, "percent_of_heat_by_frequency_cm-1": {"0 to 20": 11, "20 to 40": 34, "40 to 60": 25, "60 to 80": 15, "80 to 100": 8, "100 to 120": 5, "over 120": 4}, "percent_of_heat_by_branch": {"1": 23, "2": 27, "3": 25, "4": 5, "5": 2, "6": 2, "7 to 48": 16}, "modes_that_carry_the_most_heat": [{"branch": 3, "at": "q = (1/5, 0, 0)", "equivalent_wavevectors": 4, "frequency_cm-1": 29, "speed_km_per_s": 4.4, "lifetime_ps": 41, "percent_of_heat": 7.0}, {"branch": 3, "at": "q = (1/5, 0, 1/9)", "equivalent_wavevectors": 8, "frequency_cm-1": 43, "speed_km_per_s": 4.2, "lifetime_ps": 18, "percent_of_heat": 5.4}, {"branch": 3, "at": "q = (0, 0, 1/9)", "equivalent_wavevectors": 2, "frequency_cm-1": 35, "speed_km_per_s": 4.8, "lifetime_ps": 36, "percent_of_heat": 4.3}, {"branch": 2, "at": "q = (1/5, 0, 1/9)", "equivalent_wavevectors": 8, "frequency_cm-1": 25, "speed_km_per_s": 2.7, "lifetime_ps": 31, "percent_of_heat": 3.7}, {"branch": 2, "at": "q = (1/5, 0, 0)", "equivalent_wavevectors": 4, "frequency_cm-1": 18, "speed_km_per_s": 2.8, "lifetime_ps": 48, "percent_of_heat": 3.3}, {"branch": 1, "at": "q = (1/5, 0, 1/9)", "equivalent_wavevectors": 8, "frequency_cm-1": 23, "speed_km_per_s": 2.6, "lifetime_ps": 27, "percent_of_heat": 3.0}, {"branch": 1, "at": "q = (1/5, 0, 0)", "equivalent_wavevectors": 4, "frequency_cm-1": 14, "speed_km_per_s": 2.1, "lifetime_ps": 65, "percent_of_heat": 2.6}, {"branch": 3, "at": "q = (1/5, 1/5, 0)", "equivalent_wavevectors": 4, "frequency_cm-1": 44, "speed_km_per_s": 4.5, "lifetime_ps": 16, "percent_of_heat": 2.5}], "heat_capacity_weighted_anharmonic_linewidth_percent_of_frequency": 1.5, "cubic_forces_at_classical_thermal_displacements_percent_of_harmonic": 17, "four_phonon_percent_of_heat_carrying_phonons_scattering": 7, "tunnelling_percent_of_conductivity": 7}, "ground_state": {"method": "r²SCAN", "program": "dft", "energy_above_hull_meV_per_atom": 19, "magnetic_order": "none"}, "notes_on_the_results": {"notes": ["Its phonons live so long that scattering by electrons, which is left out, may well dominate. So the conductivity may be several times too high, and fall too fast with temperature.", "The conductivity would be 7% higher without four-phonon scattering, and 1% lower in the relaxation-time approximation.", "Our own correction for the longest sound waves, which phono3py's mesh samples poorly, gives 15% of the conductivity.", "Tunnelling isn't calculated again for the mean values without four-phonon scattering, with one isotope of each element and in grains, but is held at 0.19 W/(m K).", "By the fitted force constants, the lowest optical mode at Γ is 52 cm⁻¹, moving the atoms mostly perpendicular to c, with 85% of its kinetic energy on Ta (54% on Ta1 and 30% on Ta3) and 15% on Ge; and the lowest mode of the waves that double the cell, at q = (1/2, 1/2, 0), is 36 cm⁻¹, with 87% of its kinetic energy on Ta (36% on Ta1 and 31% on Ta2) and 13% on Ge. Under 40 cm⁻¹ the fit can be off by tens of cm⁻¹, and can hide a weak instability.", "A separate calculation of its harmonic spectrum, by frozen waves, found no imaginary mode at its own wavevectors.", "The remaining notes are on the crystal's structure and ground state.", "The crystal lies 19 meV per atom above another structure of this formula, one from the Materials Project in space group P4_2/n."]}, "run_times": {"this_property": ["Drawing of randomly displaced supercells: 2 s on 4 vCPUs (AMD EPYC).", "r²SCAN single point, 90 runs: from 38 s (48 atoms, 3×3×3 k-mesh) to 2.7 min (80 atoms, 36 k-points) on 16 vCPUs (AMD EPYC), summing to 2.1 h.", "phono3py and FourPhonon, phonon Boltzmann transport with three-phonon scattering and randomly sampled four-phonon processes, after a fit of force constants to given forces (16 atoms, 450 three-phonon q-points): 4.9 min on 16 vCPUs (Intel Xeon).", "Together these used 35 vCPU-hours."]}}